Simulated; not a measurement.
{"formula": "C6H5AsN2S2", "space_group": "P-1", "property": "band gap under pressure", "method": {"name": "r²SCAN+rVV10, from cells of slightly less and more volume with the shape and atoms relaxed, at 0 K", "program": "dft", "known_error": "In our tests of r²SCAN on nine mostly stiff crystals without moments, the gap's dE/d ln V was on average 1.0 eV from the measured one and its dE/dP 7 meV per GPa, though a soft crystal's error per GPa can be many times that."}, "notes": ["Its molecules, chains or layers are only weakly bound to one another, so the modulus, and any slope per GPa, is rough."], "caution": "The crystal's structure or ground state is in some doubt; see the notes after the results.", "structure": {"cell": {"a": 5.029, "b": 8.313, "c": 9.779, "alpha": 101.22, "beta": 92.08, "gamma": 94.59}, "sites": [["C", "2i", 0.0796, 0.4898, 0.1758], ["C", "2i", 0.0835, 0.7298, 0.3603], ["C", "2i", 0.1313, 0.3448, 0.5822], ["C", "2i", 0.1357, 0.5844, 0.7669], ["C", "2i", 0.1877, 0.6478, 0.2385], ["C", "2i", 0.2418, 0.5014, 0.6466], ["H", "2i", 0.1614, 0.4241, 0.0818], ["H", "2i", 0.1713, 0.8512, 0.4114], ["H", "2i", 0.2112, 0.2807, 0.4872], ["H", "2i", 0.2192, 0.707, 0.816], ["H", "2i", 0.4091, 0.5608, 0.603], ["As", "2i", 0.4696, 0.7472, 0.1397], ["N", "2i", 0.255, 0.8872, 0.0658], ["N", "2i", 0.4335, 0.1088, 0.2831], ["S", "2i", 0.2369, 0.0628, 0.1513], ["S", "2i", 0.3627, 0.0299, 0.6859]], "relaxed_in": "r²SCAN+rVV10", "starting_structure": "a measured one from the Crystallography Open Database"}, "values": {"gap_slope_with_pressure_meV_per_GPa": -161, "gap_slope_with_log_volume_eV": 1.85, "least_direct_gap_slope_with_log_volume_eV": 1.64, "hydrostatic_bulk_modulus_GPa": 11.5}, "ground_state": {"method": "r²SCAN+rVV10", "program": "dft", "energy_above_hull_meV_per_atom": 341, "band_gap_eV": 1.5, "magnetic_order": "none"}, "notes_on_the_results": {"notes": ["With 2% less and more volume (steps of 0.02 in ln V), and the shape and atoms relaxed, the pressure changes by +0.25 and −0.21 GPa, which is a bulk modulus of 11.5 GPa. Each 1% of volume changes a by 0.25%, b by 0.22% and c by 0.58%, and the angles too.", "The r²SCAN+rVV10 gap changes by −37 meV when squeezed and by +37 meV when stretched, so dE/d ln V is 1.85 eV and dE/dP is −160.5 meV per GPa.", "The least direct gap changes by −32 meV when squeezed and by +33 meV when stretched, so its dE/d ln V is 1.64 eV and its dE/dP is −142.3 meV per GPa.", "The remaining notes are on the crystal's structure and ground state.", "In our tests on crystals of molecules, so narrow a gap in r²SCAN+rVV10 was typically 25 to 40% narrower than HSE06's, which may itself be too narrow."]}, "run_times": {"this_property": ["r²SCAN+rVV10 relaxation in a fixed cell, 11 runs (32 atoms, 108 k-points): from 12 s (1 step) to 2.7 min (10 steps) on 16 vCPUs, summing to 12 min.", "r²SCAN+rVV10 single point with band energies, 3 runs (32 atoms, 24 k-points): from 8 s (bands at 75 k-points) to 25 s (bands at 78 k-points) on 16 vCPUs, summing to 43 s.", "Together these used 3.3 vCPU-hours."]}}